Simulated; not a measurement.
{"formula": "PuB4", "space_group": "P4/mbm", "property": "relaxed structure and formation energy", "method": {"name": "r²SCAN", "program": "dft", "known_error": "On compounds of Pa to Cm in our tests, with or without rVV10, it missed over 50 measured formation enthalpies by 0.07 to 0.08 eV per atom and 147 volumes by 2.2% on average."}, "notes": ["A learned potential took the relaxation's first steps, and DFT finished it. No distortion of lower symmetry was looked for, except any that an order of spins or orbitals brings, so the crystal may be unstable against one.", "The values with spin–orbit coupling rest on a further run, with no atom moved and the spins started along c. All the others leave it out. With Pa to Cm we haven't tested the coupling's effect on the formation energy, which can differ much between functionals.", "The hull is built from a list of measured and predicted phases of these elements, in the same method. Most of those were relaxed by a learned potential and then loosely by DFT, which in a few left the potential's cell as it was.", "In our tests the cohesive energies of Th to Cm missed by up to 1 eV per atom.", "The density takes Pu's mass number as 244.", "A label such as B1 counts that element's sites, in the structure's order.", "Our list of phases has no other structure of this formula, so none was compared.", "A partly filled 5f shell has several states in r²SCAN, and a calculation can end in one that is up to 0.1 eV per atom above the lowest, with another gap and another ranking of the magnetic orders. In our tests, r²SCAN's volumes for metals with moments on plutonium ran from 6% too small to 10% too large.", "The moments on plutonium are the spins alone, without the orbital moment, which opposes the spin and is usually as large or larger. The real moments on plutonium, and their order, may be quite different, and in many such metals they vanish. With five 5f electrons plutonium's real moment is about 1 μB at most, and with six it is zero, so a larger spin here doesn't mean a larger real moment.", "Plutonium has no stable isotope, so this crystal is radioactive.", "r²SCAN can give a metal moments that are too large, or that the real one lacks, and can choose the wrong order."], "caution": "Some of these results are doubtful; see the notes after them.", "values": {"formation_energy_eV_per_atom": -0.605, "energy_above_hull_meV_per_atom": 0, "cohesive_energy_eV_per_atom": 6.21, "band_gap_eV": 0.0, "states_at_fermi_level_per_eV_per_atom": 0.3, "unenhanced_sommerfeld_coefficient_mJ_per_K2_per_mol_of_atoms": 0.7, "density_g_per_cm3": 9.33, "volume_Å3_per_atom": 10.23, "magnetic_order": "antiferromagnetic", "kind_of_order_is_decided_in_this_method": true, "net_moment_μB_per_formula_unit": 0.0, "formation_energy_with_spin_orbit_eV_per_atom": -0.606, "band_gap_with_spin_orbit_eV": 0.0, "states_at_fermi_level_with_spin_orbit_per_eV_per_atom": 0.35, "dimensions_of_bonding": 3, "is_polar": false, "nearest_neighbours_Å": {"B–B": 1.63, "Pu–B": 2.72}, "neighbours": {"Pu": "18 B at 2.72 to 3.04 Å", "B1": "5 B (1 at 1.63 and 4 at 1.76 Å) and 4 Pu at 2.72 Å", "B2": "3 B (2 at 1.71 and 1 at 1.77 Å) and 6 Pu (4 at 2.90 and 2 at 3.04 Å)", "B3": "5 B (1 at 1.71, 2 at 1.76 and 2 at 1.82 Å) and 4 Pu (2 at 2.75 and 2 at 2.81 Å)"}, "shortest_distances_of_other_pairs_Å": {"Pu–Pu": 3.67}, "lowest_mixture_of_other_formulas": [{"formula": "PuB6", "space_group": "Pm-3m", "share_of_atoms": 0.6, "formation_energy_eV_per_atom": -0.509, "structure_is_from": "the Materials Project"}, {"formula": "Pu2B5", "space_group": "P2_1/c", "share_of_atoms": 0.4, "formation_energy_eV_per_atom": -0.521, "structure_is_by_analogy": true}], "energy_above_that_mixture_meV_per_atom": -91}, "measured": ["Measured at an unlisted temperature: a = 7.100 Å and c = 4.014 Å (McDonald and Stuart, Acta Crystallographica, 1960; COD 2310106). The relaxed volume is 1.1% larger. In the measured cell, the relaxed fractional coordinates put every atom within 0.06 Å of its measured place.", "Measurements find no magnetic order, down to 4 K, by nuclear magnetic resonance, on a powder and a single crystal (Dioguardi et al., arXiv:1812.09202, 2018).", "Measured: density 9.27 g/cm³ (tetragonal, theoretical density from lattice).", "Measured: density 9.27 g/cm³ (tetragonal, theoretical density).", "Measured: density 9.285 g/cm³ (tetragonal).", "Measured: volume 10.12 Å³/atom (diffraction)."], "structure": {"cell": {"a": 7.116, "c": 4.039}, "sites": [["Pu", "4g", 0.1867, 0.6867, 0], ["B", "4e", 0, 0, 0.2019], ["B", "4h", 0.4123, 0.9123, 0.5], ["B", "8j", 0.038, 0.1765, 0.5]], "relaxed_in": "r²SCAN", "before_relaxation": {"source": "a measured one from the Crystallography Open Database", "space_group": "P4/mbm", "cell": {"a": 7.1, "c": 4.014}, "sites": [["Pu", "4g", 0.187, 0.687, 0], ["B", "4e", 0, 0, 0.212], ["B", "4h", 0.413, 0.913, 0.5], ["B", "8j", 0.042, 0.17, 0.5]]}}, "notes_on_the_results": {"notes": ["The states at the Fermi level are averaged over about 0.1 eV. Its bands overlap so little that this average may be what gives it most of them, so they and the Sommerfeld coefficient are only rough.", "The formation energy is relative to distorted δ-Pu (not its usual form, antiferromagnetic in r²SCAN, unlike the real metal) and α-rhombohedral B.", "The relaxed crystal is itself among the listed phases, one from the Materials Project, and the Materials Project or the COD lists a sample in its space group.", "In its magnetic order, a distortion shifts atoms by up to 0.01 Å, which is averaged out in the structure that is given.", "It has no gap, as the valence and conduction bands overlap, by at least 0.06 eV. DFT can miss strong correlation in the 5f bands of plutonium, so the real states at the Fermi level may be quite different.", "With spin–orbit coupling it has no gap, as the valence and conduction bands touch. Without it there is none, as they overlap by at least 0.06 eV."]}, "run_times": {"relaxation_and_ground_state": ["r²SCAN single point (20 atoms, 48 k-points, spin-polarised): 31 s on 4 vCPUs (AMD EPYC).", "r²SCAN single point, 18 runs (spin-polarised): from 18 s (40 atoms, 108 k-points, light settings) to 13 min (40 atoms, 5×5×5 k-mesh, light settings) on 16 vCPUs (AMD EPYC), summing to 32 min.", "r²SCAN relaxation, 5 runs (spin-polarised): from 97 s (20 atoms, 192 k-points, 6 steps) to 7.6 min (40 atoms, 96 k-points, 9 steps) on 16 vCPUs (AMD EPYC), summing to 21 min.", "r²SCAN single point with band energies, 3 runs (40 atoms, 6×6×6 k-mesh, spin-polarised): from 61 s (bands at 45 k-points) to 72 s (bands at 89 k-points) on 16 vCPUs (AMD EPYC), summing to 3.2 min.", "r²SCAN single point with density of states (40 atoms, 45 k-points, 360-point k-mesh for the density of states, spin-polarised): 31 s on 16 vCPUs (AMD EPYC).", "r²SCAN+SOC single point with density of states (40 atoms, 45 k-points, 360-point k-mesh for the density of states): 11 min on 16 vCPUs (AMD EPYC).", "r²SCAN+SOC single point with band energies (40 atoms, 45 k-points, bands at 9 k-points): 5.7 min on 16 vCPUs (AMD EPYC).", "Together these used 20 vCPU-hours."]}}